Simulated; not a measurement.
{"subject": "Diffusion of one Ir adatom on Pt(111) under 3% of biaxial tension", "series": ["Adatoms on Pt(111) under 3% of biaxial tension, in which the adatom changes", "Ir adatoms on Pt(111), under strain, in which the biaxial strain changes"], "substrate": "The cell has Pt₆₄ and one adatom, in 11.42 × 11.42 Å at 60°, and is 22.3 Å high. It was cut from the fcc crystal (a = 3.918 Å in PBEsol), with close-packed rows along x, and its lowest 32 atoms are held. The clean slab was relaxed in each semilocal method, also from one random shake, which found nothing lower by over 0.02 eV. No other reconstruction was tried, whatever the real face does.", "method": {"PBEsol": "Plane-wave PAW in the DFT code, with a cutoff of 420 eV (the middle of a smooth one), 3 × 3 k-points centred on Γ, Gaussian smearing of 0.15 eV extrapolated to zero, and a dipole correction. Spin is collinear, with a free moment. Each site and saddle is converged to 0.03 eV/Å on DFT's own forces, and each saddle's DFT curvature along its path is negative or nearly zero, unless a doubt says otherwise. Forces had an SCF tolerance of 1e-6 eV an atom, which is looser than the default. Each energy had the default, and the program's search for lower electronic states. In a magnetic slab that search keeps the order of the slab's moments.", "r²SCAN+rVV10": "Converged in the same way at its own lattice constant (+0.2%), with a cutoff of 570 eV. Its points began at PBEsol's, and it had no search of its own for other sites or paths.", "RPBE": "Converged in the same way at its own lattice constant (+1.9%), with a cutoff of 420 eV. Its points began at PBEsol's, and it had no search of its own for other sites or paths.", "search": "The learned potential PET-MAD-S v1.6.0 and then PET-OMAD-S v1.0.0, corrected to this case's 26 PBEsol points, proposed the structures. From 6 unlike places it found 2 sites and traced 2 paths between sites, and 4 exchanges with one surface atom, of which DFT followed the lowest if it came within about 0.6 eV of the hops. Every energy here is DFT's, but which sites a saddle joins, and the stability of each point in other directions, rest on that corrected potential.", "left_out": "The energies have no zero-point or thermal part, and no spin–orbit coupling. The cell is neutral, and the surface has no defects but those named."}, "known_errors": ["No measurement on a strained, capped, alloyed or partly covered metal was compared. Against 87 measured barriers on flat faces, mostly of metals, r²SCAN+rVV10's median error is 26% (0.08 eV), more often too high than too low, which misses our mark of 20%. Between cases that share an adatom or a substrate and differ by over 0.1 eV, it has the right order in 169 of 186 pairs, with a mean error of 47% of the mean difference. The measurements have errors too, and those of different laboratories sometimes differ severalfold. On the 67 that all three have, the median errors are 25% in r²SCAN+rVV10, 26% in PBEsol and 19% in RPBE.", "Against 26 measured adsorption energies of metal atoms, nearly all on metals, r²SCAN+rVV10's median error is 26% (0.53 eV; always guessing the measured median gives 15%), and it binds too strongly in 21. That misses our mark of 10%.", "A harder search from other starts, begun on another potential, was made for 24 random cases of this sort. It changed none of 31 barriers by over 0.03 eV, and 2 more had a value in only one of the searches. Rearranged structures are only met by chance, and it met one over 0.1 eV below the usual search's lowest in 1 of those cases. In one its lowest site was 1.6 eV (20%) higher.", "In 15 random cases on flat metals, two more layers with a finer k-mesh and more vacuum changed barriers by a mean of 0.01 eV (2% of their mean size) and at most 0.03 eV, and adsorption energies by a mean of 0.04 eV (1% or less of their mean size) and at most 0.14 eV. In 1 case the larger cell gave no barrier. In one more the two cells' lowest sites were unlike structures, 2.8 eV apart.", "In 11 random cases on flat metals, a wider cell changed barriers by a mean of 0.01 eV (3% of their mean size) and at most 0.07 eV, and adsorption energies by a mean of 0.04 eV (1% of their mean size) and at most 0.11 eV. In one more the two cells' lowest sites were unlike structures, 1.1 eV apart."], "meanings": "An adsorption energy is from the clean slab and the free atom, and is negative where the atom binds. A barrier for hopping is the highest saddle on the lowest route that was found from the adatom's lowest site to a copy of it, less that site's energy. A structure counts as rearranged, and not as a site, if an atom of the slab has left its place, or if the adatom lies over 2 Å below where it would touch the slab from above (by covalent radii). In an exchange the adatom takes a surface atom's place, and that atom becomes the adatom. Its barrier also counts from the lowest site.", "doubts": ["Some of these results are doubtful; see the notes after them."], "energies_eV": {"barrier for hopping, in the easiest direction": {"PBEsol": 0.668, "r²SCAN+rVV10": 0.655, "RPBE": 0.607}, "barrier for exchange with a surface atom": {"PBEsol": 0.692, "r²SCAN+rVV10": 0.736}, "adsorption energy": {"PBEsol": -6.31, "r²SCAN+rVV10": -5.647, "RPBE": -4.917}}, "not_found": ["The barrier for exchange with a surface atom isn't given in RPBE. Its saddle lies 0.54 eV above the lowest site, but it begins at another site, and in RPBE the lowest way to there that was traced takes about 0.61 eV."], "agreement_between_methods": ["The barrier for hopping spans 0.061 eV among these 3 methods, or 9% of their mean size.", "The adsorption energy spans 1.393 eV among these 3 methods, or 25% of their mean size.", "Of the easiest hop and exchange, the easiest hop is lower in PBEsol and r²SCAN+rVV10.", "They agree on the sign of each energy that more than one of them gives."], "rates_per_second": {"about": "At 25, 100, 250 and 400 °C, for crossing one copy of that saddle from the site that its barrier counts from, by transition-state theory with no tunnelling or recrossing. Every method takes PBEsol's prefactors, which treat the adatom alone, on a held slab, as a quantum harmonic oscillator. The prefactors haven't been checked against measurements, and an error of 0.1 eV in a barrier changes a rate 49-fold at 25 °C and 5.6-fold at 400 °C.", "hopping, in the easiest direction": {"prefactor": "3.8e12, 3.7e12, 3.7e12, 3.7e12 (from vibrations of 3.9, 4.1 and 4.1 THz at the site, and 4.2 and 4.2 THz across the saddle)", "PBEsol": "1.9e1, 3.6e3, 1.4e6, 3.7e7", "r²SCAN+rVV10": "3.2e1, 5.3e3, 1.8e6, 4.6e7", "RPBE": "2.1e2, 2.4e4, 5.3e6, 1.1e8", "fastest_over_slowest": "11, 6.7, 3.9, 2.9"}, "exchange with a surface atom": {"prefactor": "3.8e12, 3.7e12, 3.7e12, 3.7e12 (assumed to be that for hopping in the easiest direction, so these rates may be tenfold off or more)", "PBEsol": "7.5e0, 1.7e3, 8.0e5, 2.4e7", "r²SCAN+rVV10": "1.4e0, 4.3e2, 3.0e5, 1.1e7", "fastest_over_slowest": "5.5, 3.9, 2.7, 2.1"}}, "routes_in_PBEsol": {"barrier for hopping, in the easiest direction": "Routes of this height span the whole plane. On the corrected potential one of them has 2 moves, of 1.7 and 1.7 Å, and advances by (-1.4, 2.5) Å.", "barrier for exchange with a surface atom": "On the corrected potential the Pt atom that is pushed out ends 3.2 Å from where the adatom was."}, "sites_and_saddles_in_PBEsol": {"lowest site": {"place": "an fcc hollow (above no atom of the second layer)", "nearest_neighbours_A": "3 Pt at 2.39", "height_over_the_clean_slab's_outermost_atom_A": 1.43, "most_displaced_atom_of_the_slab": "Pt, by 0.36 Å", "adatom's_Bader_charge_e": 0.1, "adatom's_Hirshfeld_moment_muB": 0.0, "change_in_the_work_function_eV": -0.26, "atoms_around_the_adatom_A": "Ir 0.00 0.00 0.00; Pt 1.72 -1.00 -1.33; Pt 0.00 1.99 -1.33; Pt -1.72 -1.00 -1.33; Pt 2.86 1.65 -1.42; Pt -2.87 1.65 -1.42; Pt 0.00 -3.31 -1.42; Pt -1.39 0.80 -3.52; Pt 1.39 0.80 -3.52; Pt 0.00 -1.61 -3.52"}, "saddle of the hop": {"energy_over_the_lowest_site_eV": 0.668, "place": "a bridge", "nearest_neighbours_A": "2 Pt at 2.39, 1 Pt at 2.75, 1 Pt at 2.82", "height_over_the_clean_slab's_outermost_atom_A": 1.6, "most_displaced_atom_of_the_slab": "Pt, by 0.36 Å", "adatom's_Bader_charge_e": 0.09, "adatom's_Hirshfeld_moment_muB": 0.94, "cell's_moment_muB": 1.7, "change_in_the_work_function_eV": -0.34, "adatom's_rough_share_of_the_motion_along_the_path": 0.75, "atoms_around_the_adatom_A": "Ir 0.00 0.00 0.00; Pt 1.79 0.04 -1.59; Pt -1.79 0.04 -1.59; Pt 0.00 -2.33 -1.46; Pt 0.00 2.39 -1.49; Pt 0.00 -0.76 -3.69; Pt 2.90 -2.50 -1.60; Pt -2.90 -2.50 -1.60; Pt 2.90 2.55 -1.60; Pt -2.90 2.55 -1.60"}, "saddle of the exchange": {"energy_over_the_lowest_site_eV": 0.692, "nearest_neighbours_A": "3 Pt at 2.34, 1 Pt at 2.54", "height_over_the_clean_slab's_outermost_atom_A": 0.43, "most_displaced_atom_of_the_slab": "Pt, by 0.72 Å", "adatom's_Bader_charge_e": 0.17, "adatom's_Hirshfeld_moment_muB": 0.0, "change_in_the_work_function_eV": -0.11, "adatom's_rough_share_of_the_motion_along_the_path": 0.58, "atoms_around_the_adatom_A": "Ir 0.00 0.00 0.00; Pt 0.00 -2.33 -0.22; Pt -2.01 1.17 -0.22; Pt 2.01 1.17 -0.22; Pt 0.00 0.01 -2.54; Pt -2.86 -1.64 -0.39; Pt 2.86 -1.64 -0.39; Pt 0.00 3.31 -0.39; Pt -1.40 -2.44 -2.59; Pt 1.40 -2.44 -2.59; Pt -2.82 0.02 -2.59; Pt 2.82 0.02 -2.59; Pt -1.42 2.45 -2.59; Pt 1.42 2.45 -2.59"}, "end of the exchange": {"nearest_neighbours_A": "1 Pt at 2.42, 1 Pt at 2.59, 2 Pt at 2.61, 2 Pt at 2.76, 2 Pt at 2.83", "height_over_the_clean_slab's_outermost_atom_A": 0.0, "most_displaced_atom_of_the_slab": "Pt, by 2.21 Å, with its neighbours 1 Ir at 2.42, 2 Pt at 2.51 Å", "place": "in the place of the atom that it pushed out", "adatom's_Bader_charge_e": 0.17, "adatom's_Hirshfeld_moment_muB": 0.0, "change_in_the_work_function_eV": -0.25, "atoms_around_the_adatom_A": "Ir 0.00 0.00 0.00; Pt 0.00 -1.84 1.57; Pt 0.00 1.34 -2.22; Pt 1.42 2.19 0.00; Pt -1.42 2.19 0.00; Pt 1.39 -1.15 -2.10; Pt -1.39 -1.15 -2.10; Pt 2.81 -0.30 0.02; Pt -2.81 -0.30 0.02; Pt 1.67 -2.94 0.06; Pt -1.67 -2.94 0.06; Pt 2.85 1.34 -2.19; Pt -2.85 1.34 -2.18; Pt 0.00 -3.57 -2.11"}, "other site 1": {"energy_over_the_lowest_site_eV": 0.261, "place": "an hcp hollow (above an atom of the second layer)", "nearest_neighbours_A": "3 Pt at 2.38", "height_over_the_clean_slab's_outermost_atom_A": 1.34, "most_displaced_atom_of_the_slab": "Pt, by 0.40 Å", "adatom's_Bader_charge_e": 0.11, "adatom's_Hirshfeld_moment_muB": 0.0, "change_in_the_work_function_eV": -0.22, "atoms_around_the_adatom_A": "Ir 0.00 0.00 0.00; Pt 1.76 1.02 -1.24; Pt 0.00 -2.04 -1.24; Pt -1.76 1.02 -1.24; Pt 0.00 0.00 -3.36; Pt 2.85 -1.65 -1.34; Pt 0.00 3.29 -1.34; Pt -2.85 -1.65 -1.34"}}, "clean_surface": {"work_function_eV": {"PBEsol": 5.74, "r²SCAN+rVV10": 5.69, "RPBE": 5.46}, "top_layer's_d_band_centre_from_the_Fermi_level_eV": {"PBEsol": {"Pt": -2.2}}, "largest_Hirshfeld_moment_of_an_atom_muB": {"PBEsol": 0.0, "r²SCAN+rVV10": 0.39, "RPBE": 0.0}}, "free_atom": {"moment_muB": {"PBEsol": 3.0, "r²SCAN+rVV10": 3.0, "RPBE": 3.0}}, "notes_on_the_results": {"doubts": ["For the clean slab, the program warned in RPBE that it couldn't rule out a lower magnetic state.", "The methods give the adatom unlike spins at its lowest site, with 0.0 μB in PBEsol, 1.2 μB in r²SCAN+rVV10 and 0.6 μB in RPBE.", "The clean slab is magnetic in r²SCAN+rVV10 (up to 0.39 μB on an atom), but not in PBEsol and RPBE. That magnetism may be an error of the functional, which its values then carry."]}, "run_times": ["r²SCAN+rVV10 relaxation of a bulk metal in the DFT code (1 atoms): 10 s on 8 vCPUs (AMD EPYC).", "r²SCAN+rVV10 relaxation of a clean slab (64 atoms): 1,389 s on 16 vCPUs (AMD EPYC).", "PBEsol relaxation of a bulk metal in the DFT code (1 atoms): 7 s on 8 vCPUs (AMD EPYC).", "PBEsol relaxation of a clean slab, 2 runs (64 atoms): 61 to 450 s each on 16 vCPUs (AMD EPYC 9755).", "search for sites and paths on the learned potential PET-MAD-S v1.6.0 (65 atoms): 169 s on 8 vCPUs (AMD EPYC).", "PBEsol single points that steer the search in the DFT code, 5 runs (65 atoms): 13 to 21 s each on one H100.", "search for sites and paths on the learned potential PET-OMAD-S v1.0.0, corrected to the DFT points so far, 3 runs (65 atoms): 87 to 153 s each on 8 vCPUs (AMD EPYC, Intel Xeon).", "PBEsol points that settle a minimum, and its search for lower states, in the DFT code, 3 runs (65 atoms): 30 to 33 s each on one H100.", "PBEsol points that settle a saddle, and its search for lower states, in the DFT code, 3 runs (65 atoms): 37 to 41 s each on one H100.", "PBEsol single point of a clean slab, with the search for lower states, in the DFT code (64 atoms): 286 s on 16 vCPUs (AMD EPYC).", "PBEsol states of a free atom in the DFT code (1 atoms): 30 s on 8 vCPUs (AMD EPYC).", "PBEsol single points for the adatom's vibrations in the DFT code, 2 runs (65 atoms): 19 to 40 s each on one H100.", "r²SCAN+rVV10 single point of a clean slab, with the search for lower states, in the DFT code (64 atoms): 1,028 s on 16 vCPUs (AMD EPYC 9755).", "r²SCAN+rVV10 states of a free atom in the DFT code (1 atoms): 242 s on 8 vCPUs (AMD EPYC).", "r²SCAN+rVV10 points that settle a minimum, and its search for lower states, in the DFT code, 2 runs (65 atoms): 52 to 73 s each on one H100.", "r²SCAN+rVV10 points that settle a saddle, and its search for lower states, in the DFT code, 2 runs (65 atoms): 71 to 75 s each on one H100.", "RPBE relaxation of a bulk metal in the DFT code (1 atoms): 8 s on 8 vCPUs (AMD EPYC).", "RPBE relaxation of a clean slab, 2 runs (64 atoms): 93 to 1,305 s each on 16 vCPUs (AMD EPYC 9755, Intel Xeon).", "RPBE single point of a clean slab, with the search for lower states, in the DFT code (64 atoms): 1,497 s on 16 vCPUs (Intel Xeon 6975P-C).", "RPBE states of a free atom in the DFT code (1 atoms): 49 s on 8 vCPUs (AMD EPYC).", "RPBE points that settle a minimum, and its search for lower states, in the DFT code, 2 runs (65 atoms): 27 to 38 s each on one H100.", "RPBE points that settle a saddle, and its search for lower states, in the DFT code, 2 runs (65 atoms): 35 to 49 s each on one H100."]}